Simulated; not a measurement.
{"formula": "ZnAlPS", "space_group": "R3m", "property": "elastic stiffness", "method": {"name": "r²SCAN, from the stresses under strains of about 1% with the atoms relaxed, at 0 K", "program": "dft", "known_error": "In our tests of r²SCAN on semiconductors and insulators without moments, the bulk modulus was typically 6% from the measured one (167 crystals), and the shear modulus 4%, mostly too high (57)."}, "notes": ["The constants are the independent ones, in Voigt's notation, with x along a and y in the plane of a and b.", "The first three moduli are a polycrystal's, as Hill's means of Reuss's and Voigt's bounds, and they give the sound speeds and the Debye temperature. The hydrostatic bulk modulus is a single crystal's, in the limit of zero pressure. The minimum conductivity is Cahill's estimate of what vibrations alone would carry in the same solid fully disordered, at high temperature, and isn't the crystal's.", "An elastically stable crystal can still have unstable vibrations.", "The remaining notes are on the crystal's structure and ground state.", "The gap in r²SCAN is typically 20 to 30% too narrow, by our tests."], "values": {"bulk_modulus_GPa": 83.0, "shear_modulus_GPa": 44.0, "young_modulus_GPa": 112, "poisson_ratio": 0.27, "elastically_stable": true, "elastic_constants_GPa": {"C11": 150, "C12": 53.0, "C13": 44.3, "C33": 164, "C44": 38.7, "C14": -14.3}, "density_g_per_cm3": 3.22, "hydrostatic_bulk_modulus_GPa": 83.0, "bulk_modulus_bounds_GPa": [83.0, 83.0], "shear_modulus_bounds_GPa": [41.3, 46.7], "universal_anisotropy_index": 0.65, "bulk_over_shear_modulus": 1.89, "young_moduli_along_x_y_z_GPa": [117, 117, 145], "linear_compressibilities_along_x_y_z_per_TPa": [4.07, 4.07, 3.9], "longitudinal_sound_speed_km_per_s": 6.63, "transverse_sound_speed_km_per_s": 3.7, "mean_sound_speed_km_per_s": 4.12, "debye_temperature_K": 451, "minimum_lattice_thermal_conductivity_W_per_m_K": 1.1}, "structure": {"cell": {"a": 3.847, "c": 18.768}, "sites": [["Zn", "3a", 0, 0, 0], ["Al", "3a", 0, 0, 0.4977], ["P", "3a", 0, 0, 0.1243], ["S", "3a", 0, 0, 0.6207]], "relaxed_in": "r²SCAN", "starting_structure": "a calculated one, made by putting other elements into a structure from the Materials Project or the Crystallography Open Database and relaxing it with the learned potential PET-OMat"}, "ground_state": {"method": "r²SCAN", "program": "dft", "energy_above_hull_meV_per_atom": 0, "magnetic_order": "none"}, "run_times": {"this_property": ["r²SCAN relaxation in a fixed cell for the elastic constants, 4 runs (4 atoms, 256 k-points): from 14 s (4 steps) to 17 s (5 steps) on 4 vCPUs (AMD EPYC), summing to 61 s."]}}